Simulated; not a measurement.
{"formula": "MnB4", "space_group": "Immm", "property": "dilute substitutional solute", "of": {"solute": "Cu"}, "method": {"name": "r²SCAN supercell, relaxed in a fixed cell and corrected for its strain", "program": "dft", "known_error": "In pure non-magnetic metals, plain r²SCAN missed 22 measured heats of solution by 0.13 eV on average and up to 0.5, 32 changes of volume by 0.6 Å³ and up to 3.8, with transition metals' the worst, and 18 bindings with a vacancy by 0.07 eV and up to 0.2, and all three heats at saturation were 0.3 to 0.7 eV too high; no compound was checked; no magnet was checked in this functional."}, "notes": ["One atom of Cu took the place of one of B or Mn in an antiferromagnetic supercell of 80 atoms that repeats every 9.2 Å, and the atoms were relaxed in the fixed cell. Each of two unlike sites was calculated.", "The remaining notes are on the crystal's structure and ground state.", "A real form can lie above another if it is made at high pressure or temperature. DFT can also misrank two forms, as r²SCAN puts rutile above anatase, and hcp Co above bcc.", "r²SCAN can give a metal moments that are too large, or that the real one lacks, and can choose the wrong order."], "caution": "Some of these results are doubtful; see the notes after them.", "structure": {"cell": {"a": 2.947, "b": 4.62, "c": 5.348}, "sites": [["Mn", "2a", 0, 0, 0], ["B", "8l", 0, 0.2029, 0.3408]], "relaxed_in": "r²SCAN", "starting_structure": "a calculated one from the Materials Project"}, "values": {"heat_of_solution_from_its_element_eV": null, "heat_of_solution_at_saturation_eV": null, "change_of_volume_Å3_per_solute_atom": null}, "ground_state": {"method": "r²SCAN", "program": "dft", "energy_above_hull_meV_per_atom": 12, "magnetic_order": "antiferromagnetic"}, "notes_on_the_results": {"notes": ["Those differ slightly, which adds to the error of any difference between the runs, and can by itself fail a check.", "With the Cu on B or Mn, a check fails. The crystal itself has a lower form, into which the defect lets it relax. With the atom put back, the supercell of 80 atoms relaxes to 11 meV per atom under the crystal, or 0.89 eV in all. There B has moved furthest, by 0.22 Å, and to within 0.1 Å the space group is Pnnm. So the numbers below are only as calculated, and none counts as a value.", "Its heat of solution on B is 2.35 eV, counted from fcc Cu (space group Fm-3m). That is for the growth of the host that favours the solute most, with a chemical potential, counted from the element at 0 K, of −0.06 eV for B, in equilibrium with solid MnB₂ from the Materials Project. The heat would be 2.82 eV on Mn, in the growth that favours each. So those differences needn't be site preferences. The Cu prefers the site of B to that of Mn by 0.69 eV where the host is grown poorest in B, and the site of B to that of Mn by 0.42 eV where it is poorest in Mn. None of the compounds of Cu that were calculated would form first in that growth, so the heat at saturation is the same. The higher the heat at saturation, the less dissolves.", "With the Cu on B, relaxing moves the nearest atoms: 4 B by 0.01 to 0.28 Å outwards. The Cu ends 0.26 Å off the site, and as nearest neighbours has 5 B at 1.83 to 2.09 Å. By the cell's stress and the host's bulk modulus, each atom of Cu would swell the crystal by 6.9 Å³, or 95% of a mean atom's volume. For the fixed cell's strain, 0.05 eV has been taken off its energy there. For a large misfit, larger cells changed the heats by up to 0.2 eV in our three tests, and may change them by more. The solute is set against the supercell relaxed without it, which lies 0.89 eV under the undistorted crystal. The Cu itself has next to no moment. The cell has a net moment of 2.50 μB.", "No site between the atoms was calculated. Each cell was relaxed again after the Cu had been pushed 0.3 Å off its place, so that no symmetry could hold it. That lowered the cell's energy by 1.89 eV for the lone Cu on Mn, and the results above are for that form. A lower form may still have been missed. Zero-point motion and the entropy of vibrations are left out.", "The remaining notes are on the crystal's structure and ground state.", "The crystal lies 12 meV per atom above another structure of this formula, one from the Materials Project in space group Pnnm."]}, "run_times": {"this_property": ["Choice of a supercell: 2 s on 16 vCPUs (AMD EPYC).", "r²SCAN single point, 14 runs (spin-polarised): from 6 s (10 atoms, 2,048 k-points) to 10 min (80 atoms, 256 k-points) on 16 vCPUs, summing to 41 min.", "r²SCAN relaxation in a fixed cell, 6 runs (80 atoms, 3×3×3 k-mesh, spin-polarised): from 19 s (5 steps) to 3.7 min (6 steps) on 16 vCPUs, summing to 11 min.", "r²SCAN relaxation in a fixed cell (80 atoms, 3×3×3 k-mesh, spin-polarised, 16 steps): 19 min on 16 vCPUs (AMD EPYC).", "Together these used 19 vCPU-hours.", "Its runs, timed or not, include those on the perfect crystal, but not any shared ones behind its elements' energies and its competing phases."]}}